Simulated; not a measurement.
{"formula": "LaYRh2In4", "space_group": "Amm2", "property": "Bader charges", "method": {"name": "r²SCAN, with Bader's analysis of the density", "program": "our DFT code", "known_error": "In our tests on over 100 crystals, our DFT code's and VASP's mean charges of an element differed by 0.01 e in the median, and by about 0.3 e at most, in perchlorates, where our DFT code's match a calculation with all the electrons."}, "notes": ["Sites are numbered by element in the order of the structure's list, and are given only where an element's atoms differ by 0.05 e or more.", "A Bader charge is not an oxidation state: in a salt it's usually smaller, and in an alloy it also counts how the atoms share the space.", "Our own script averages the atoms' charges, and gives any maximum of the density on a bond between two like atoms of a non-metal or metalloid to those atoms.", "Electrons between the atoms, as in an electride, count as an atom's unless the density has a maximum there."], "structure": {"cell": {"a": 7.996, "b": 4.447, "c": 10.103}, "sites": [["La", "2a", 0, 0, 0], ["Y", "2b", 0.5, 0, 0.1288], ["Rh", "2a", 0, 0, 0.2686], ["Rh", "2b", 0.5, 0, 0.8479], ["In", "4c", 0.2058, 0, 0.7094], ["In", "4c", 0.306, 0, 0.4149]], "relaxed_in": "r²SCAN", "starting_structure": "a calculated one from the Open Quantum Materials Database"}, "values": {"mean_charges_e": {"La": 1.38, "Y": 1.66, "Rh": -1.29, "In": -0.11}, "charges_of_unlike_sites_e": {"Rh1": -1.17, "Rh2": -1.41}, "mean_basin_volumes_Å3": {"La": 22.6, "Y": 17.1, "Rh": 23.3, "In": 23.4}}, "ground_state": {"method": "r²SCAN", "program": "our DFT code", "energy_above_hull_meV_per_atom": 7, "magnetic_order": "none"}, "run_times": {"this_property": ["Our DFT code, r²SCAN single point with Bader charges (8 atoms, 540 k-points): 54 s on 4 vCPUs (AMD EPYC)."]}}